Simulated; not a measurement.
{"formula": "Mg2Ru2SnGe", "space_group": "P4mm", "property": "plasma frequency and Fermi velocity", "method": {"name": "r²SCAN", "program": "The DFT code and BoltzTraP2 26.3.1", "known_error": "In our tests on 28 metals, its plasma frequencies missed the measured ones by 13% in the median and were mostly too high, most of all in the magnets Fe and FeSn, at 1.7 and 2.6 times the measured."}, "notes": ["BoltzTraP2 interpolated the bands from 180 irreducible k-points. The sums over the Fermi surface are at 300 K, without spin–orbit coupling. The plasma frequency is Drude's, unscreened. All electrons are taken to have one mean free path λ, which isn't calculated. Correlations that make electrons heavier are left out."], "structure": {"cell": {"a": 4.257, "c": 6.173}, "sites": [["Mg", "1a", 0, 0, 0], ["Mg", "1b", 0.5, 0.5, 0.4107], ["Ru", "2c", 0.5, 0, 0.7179], ["Sn", "1a", 0, 0, 0.4603], ["Ge", "1b", 0.5, 0.5, 0.9254]], "relaxed_in": "r²SCAN", "starting_structure": "a calculated one from the Open Quantum Materials Database"}, "values": {"plasma_frequency_eV": 2.58, "rms_fermi_velocity_1e5_m_per_s": 3.74, "resistivity_times_mean_free_path_1e-16_ohm_m2": 29.6, "lowest_plasma_frequency_eV": 1.06, "highest_plasma_frequency_eV": 3.07, "resistivity_times_mean_free_path_along_best_axis_1e-16_ohm_m2": 21.3, "resistivity_times_mean_free_path_along_worst_axis_1e-16_ohm_m2": 137}, "ground_state": {"method": "r²SCAN", "program": "dft", "energy_above_hull_meV_per_atom": 16, "magnetic_order": "none"}, "notes_on_the_results": {"notes": ["The plasma frequency is 3.07 eV in the ab plane and 1.06 along c, with a root mean square of 2.58. On their own k-mesh, these sums have 0.34 states per eV and atom at the Fermi level.", "The resistivity times λ is 21.3 × 10⁻¹⁶ Ω m² in the ab plane and 137 along c, with a harmonic mean of 29.6."]}, "run_times": {"this_property": ["r²SCAN single point with band energies, 2 runs (6 atoms, 392 k-points): 14 s (bands at 75 k-points) and 17 s (bands at 180 k-points) on 4 vCPUs (AMD EPYC).", "r²SCAN single point with band energies (6 atoms, 392 k-points, bands at 320 k-points): 12 s on 16 vCPUs (AMD EPYC).", "BoltzTraP2, band interpolation and Boltzmann transport, 2 runs (6 atoms, 6 bands): 3 s (75 irreducible k-points) and 3 s (180 irreducible k-points) on 4 vCPUs (AMD EPYC).", "Together these used 5.7 vCPU-minutes."]}}